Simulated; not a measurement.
{"formula": "GaAlSe3", "space_group": "Cmc2_1", "property": "band gap", "method": {"name": "HSE06, without phonons or spin–orbit coupling, but for the values that name the coupling", "program": "dft", "known_error": "In our tests on 150 semiconductors to which it gave 1 to 4 eV, HSE06 missed the measured gap by 0.3 eV on average, and was up to about 1 eV too narrow in ionic ones."}, "notes": ["HSE06's band edges were sought on its k-mesh, at points where the ground state's bands lie at or near their edges, and where its own levels pointed to a narrower gap. So a place that symmetry doesn't fix is usually taken from those bands, and is only rough.", "In our tests on 16 gaps under 4 eV, HSE06 with the coupling was 0.2 eV narrower than measured on average, and it can be 1 eV narrower in an ionic crystal.", "Coordinates of k are in the reciprocal axes of the conventional cell."], "structure": {"cell": {"a": 3.782, "b": 19.548, "c": 6.189}, "sites": [["Ga", "4a", 0, 0.1206, 0], ["Al", "4a", 0, 0.3308, 0.0625], ["Se", "4a", 0, 0.1083, 0.3783], ["Se", "4a", 0, 0.2276, 0.7962], ["Se", "4a", 0, 0.4335, 0.3305]], "relaxed_in": "r²SCAN+rVV10", "starting_structure": "a calculated one from the Alexandria database"}, "values": {"band_gap_eV": 2.62, "gap_type": "indirect", "valence_top_at": "Γ", "conduction_bottom_at": "near k = (0, 1, 0.28)", "least_direct_gap_eV": 2.74, "least_direct_gap_at": "Γ", "band_gap_with_spin_orbit_eV": 2.55}, "ground_state": {"method": "r²SCAN+rVV10", "program": "dft", "energy_above_hull_meV_per_atom": 15, "band_gap_eV": 2.16, "magnetic_order": "none"}, "notes_on_the_results": {"notes": ["The gap with spin–orbit coupling is HSE06's, less the 0.07 eV that the coupling takes from the gap in r²SCAN on this structure."]}, "run_times": {"this_property": ["HSE06 single point with band energies (10 atoms, 48 k-points, bands at 5 k-points): 43 s on 16 vCPUs (AMD EPYC).", "r²SCAN single point, 2 runs (10 atoms): 9 s (40 k-points) and 19 s (200 k-points) on 4 vCPUs (AMD EPYC).", "r²SCAN single point with band energies, 3 runs (10 atoms, 40 k-points): from 9 s (bands at 6 k-points) to 19 s (bands at 63 k-points) on 4 vCPUs (AMD EPYC), summing to 38 s.", "r²SCAN+SOC single point with band energies (10 atoms, 40 k-points, with a search for the band edges over many further k-points): 27 s on 16 vCPUs (AMD EPYC).", "Together these used 23 vCPU-minutes.", "Of these, the runs added for a study of the band edges with spin–orbit coupling (methods run: r²SCAN, r²SCAN+SOC) used 12 vCPU-minutes.", "A calculation may also rest on runs that weren't added for it."]}}